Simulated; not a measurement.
{"formula": "TiVN2", "space_group": "P4/mmm", "property": "core-level shift in X-ray photoemission", "of": {"line": "V 2p", "reference": "vanadium, in space group 229"}, "method": {"name": "r²SCAN without spin–orbit coupling, with a core electron lifted to the Fermi level on one atom in a supercell of 64 atoms, and the valence electrons relaxed (ΔSCF). Our own script subtracts the reference crystal's result", "program": "VASP 6.6.1", "known_error": "Our only tests on magnets were ten lines of Fe, Co, Ni, NiO, Co₃Sn₂S₂, CuBi₂O₄ and VN (to which r²SCAN gives moments), of which divalent Cu's lay 1.5 eV below the measured one, and the others from 0.7 below to 0.4 above, while in ionic oxides without moments most lines were about 1 eV too high."}, "notes": ["A positive shift is a higher binding energy than the reference's. The initial-state part is from the level's depth in the ground state, and the screening part is positive where the hole is screened less well than in the reference. Satellites, vibrations and surfaces are left out.", "The level's depth is from the crystal's own cell, and the screening part from two runs of the supercell with the same settings, with the hole and without. There the hole's atom is a species of its own, and the others may have softer PAW files.", "The reference was calculated at its measured structure.", "The remaining notes are on the crystal's structure and ground state.", "r²SCAN can give a metal moments that are too large, or that the real one lacks, and can choose the wrong order."], "caution": "The crystal's structure or ground state is in some doubt; see the notes after the results.", "values": {"binding_energy_from_the_fermi_level_eV": 512.76, "binding_energy_shift_eV": 0.66, "initial_state_part_eV": 0.8, "screening_part_eV": -0.13, "counted_from": "the Fermi level", "reference_counted_from": "the Fermi level"}, "structure": {"cell": {"a": 2.975, "c": 4.195}, "sites": [["Ti", "1a", 0, 0, 0], ["V", "1d", 0.5, 0.5, 0.5], ["N", "1b", 0, 0, 0.5], ["N", "1c", 0.5, 0.5, 0]], "relaxed_in": "r²SCAN", "starting_structure": "an ordered model of a disordered alloy, made by putting other elements into a structure from the Materials Project or the Crystallography Open Database and relaxing it with the learned potential PET-OMat"}, "ground_state": {"method": "r²SCAN", "program": "our DFT code", "energy_above_hull_meV_per_atom": 25, "magnetic_order": "antiferromagnetic"}, "notes_on_the_results": {"notes": ["The spins were started in the crystal's antiferromagnetic order. The reference, vanadium, is calculated with no moments allowed, so any shift includes what the moments themselves do. The calculated moment on V, if it is real, would split the line into a multiplet. That is left out, since the level is averaged over both spins, so a spectrum's tallest peak may lie elsewhere. The hole changes its atom's valence moment from 1.4 to 2.4 μB. A real line then has satellites, and this is the energy of its best screened part.", "The remaining notes are on the crystal's structure and ground state.", "In its magnetic order, a distortion strains the crystal by up to 0.3%, which is averaged out in the structure that is given."]}, "run_times": {"this_property": ["VASP, r²SCAN ground state with its core levels, 2 runs: 14 s (1 atom, 25×25×25 k-mesh) and 6.8 min (8 atoms, 1,152 k-points, spin-polarised) on 16 vCPUs (AMD EPYC).", "VASP, r²SCAN ΔSCF core-level binding energy from a ground state and a core-hole run, 2 runs: 2.9 min (27 atoms, 4×4×4 k-mesh) and 30 min (64 atoms, 45 k-points, spin-polarised) on 16 vCPUs (AMD EPYC).", "Together these used 11 vCPU-hours.", "Its runs, timed or not, include those on its reference."]}}